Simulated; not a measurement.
{"formula": "Cs2CrH5", "space_group": "P4/mmm", "property": "orbital make-up of the electronic states", "method": {"name": "r²SCAN, with Löwdin's projections of the states", "program": "our DFT code", "known_error": "In our tests on 61 crystals, our DFT code and VASP agreed within 0.05 eV on a centre and 1 point on a share nine times in ten, but another choice of orbitals often changes a share by 10 to 60% of itself, and typically moves a centre by 0.1 eV, or by 0.3 for an early metal's d and 0.7 for a metal's p."}, "notes": ["Our DFT code projects the states on free atoms' orbitals, made orthogonal by Löwdin's method, and our own script averages over energy, so counts and shares are approximate.", "A shell's centre is the mean energy of the middle 80% of its filled states, over all its element's atoms, and its marks are the means around their 10% and 90% points. Its count includes its share of the bonds, so a formally empty shell has one too.", "Energies are from the valence-band top, and states are counted down to −12 eV, or −17 for Cs 5p and Cr 3d. A shell may have gaps between its marks, so its centre is a mean and needn't be a level. Weight in a distant band can pull a mark far out, and the centre too.", "The shares of the highest filled and the lowest empty state are means over any states that are degenerate with them. Those within 0.3 eV can differ, since a flatter band nearby can outweigh that state.", "The rest of the states lies in shells that aren't named, such as most elements' outer s, or in no orbital, as between the atoms. Most metals' empty p shells aren't projected on, so their neighbours' counts and shares take in part of that weight.", "The empty d shell of Cs isn't projected on, so the other atoms' shares take in part of that weight.", "These states are calculated without spin–orbit coupling, which would split Cs 5p.", "The remaining notes are on the crystal's structure and ground state.", "r²SCAN can choose the wrong magnetic order, or give one to a crystal that really has none."], "caution": "The crystal's structure or ground state is in some doubt; see the notes after the results.", "values": {"filled_shells": {"Cs 5p": {"electrons_per_atom": 6.0, "centre_eV": -7.59, "lower_mark_eV": -8.1, "upper_mark_eV": -6.9}, "Cr 3d": {"electrons_per_atom": 4.7, "centre_eV": -0.63, "lower_mark_eV": -1.8, "upper_mark_eV": 0.0}, "H 1s": {"electrons_per_atom": 1.4, "centre_eV": -1.35, "lower_mark_eV": -3.6, "upper_mark_eV": -0.5}}, "shares_within_0.3_eV_of_the_valence_band_top_percent": {"Cr 3d": 96, "H 1s": 3, "the rest": 1}, "shares_within_0.3_eV_of_the_conduction_band_bottom_percent": {"Cr 3d": 72, "H 1s": 13, "the rest": 15}, "shares_of_the_highest_filled_state_percent": {"Cr 3d": 94, "H 1s": 4, "the rest": 2}, "shares_of_the_lowest_empty_state_percent": {"Cr 3d": 54, "H 1s": 10, "the rest": 36}}, "structure": {"cell": {"a": 6.651, "c": 3.775}, "sites": [["Cs", "2e", 0, 0.5, 0.5], ["Cr", "1a", 0, 0, 0], ["H", "1b", 0, 0, 0.5], ["H", "4j", 0.185, 0.185, 0]], "relaxed_in": "r²SCAN", "starting_structure": "a calculated one, made by putting other elements into a structure from the Materials Project or the Crystallography Open Database and relaxing it with the learned potential PET-OMat"}, "ground_state": {"method": "r²SCAN", "program": "our DFT code", "energy_above_hull_meV_per_atom": 10, "magnetic_order": "antiferromagnetic"}, "notes_on_the_results": {"notes": ["The highest energy at which Cs 5p holds most of the states is −6.80 eV, and the next band begins 2.40 eV above that.", "The remaining notes are on the crystal's structure and ground state.", "Without a U, the gap in r²SCAN of a compound with moments on an open d shell can be several times too narrow."]}, "run_times": {"this_property": ["Our DFT code, r²SCAN single point with density of states (16 atoms, 4×4×4 k-mesh, 648-point k-mesh for the density of states, spin-polarised): 28 s on 16 vCPUs (Intel Xeon)."]}}